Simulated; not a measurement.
{"material": "YAu on AlGaN₂(000-1)", "family": "contacts to nitride semiconductors", "design": {"semiconductor": "AlGaN2", "face": "(000-1)", "contact": "YAu"}, "name": "YAu on AlGaN₂(000-1)", "semiconductor": "AlGaN2", "semiconductor_face": "(000-1)", "contact": "YAu", "contact_structure": "relaxed from COD 1510318", "contact_space_group": "Pm-3m", "spin": "none, so any magnetic order is left out", "terminating_element": null, "segregated_element": null, "method": "Periodic cells of alternating semiconductor and contact, each with two interfaces and its own orientation of the contact, which takes the strain. The learned potential PET-MAD chose each cell's endings and arrangement. Our DFT code then relaxed all but the semiconductor's middle in r²SCAN (PAW, 480 eV). A barrier joins r²SCAN's Fermi level to the bulk's HSE06 band edges through the electrostatic potential in that middle, with spin–orbit coupling in the valence edge. It is the named face's, and the interface energy is the mean of that face's and the opposite one's. The interface energy is against the bulk semiconductor and the strained contact, whose strain energy is the learned potential's, at the chemical potentials given, which are in the middle of any range that is left free, and against the pure element for any added atoms. That with no reservoir has each cell at the potentials that favour it least, of those that the two crystals allow with the difference between the two mixed elements held as given. A relaxation has settled once its forces are under 0.12 eV/Å and the next step promises under 0.03 eV, or once they are under 0.35 eV/Å and two steps have gained under 0.03 eV.", "check_against_measurements": {"summary": "This method failed its comparison with measurements on such contacts. Against published electron barriers of 13 contacts on GaN and AlN, it was 1.16 eV off (root mean square), though studies of n-type and p-type layers differ by more than that among themselves. Within one study, the difference between two contacts was 1.00 eV off, which is worse than the 0.42 eV of predicting none. AlGaN₂, BN, most compounds and interface energies are unchecked. That comparison came before the search was made to favour stoichiometric faces, and a rerun of most of its cases was still worse than predicting none. The calculated gaps of GaN and AlN are 3.15 and 5.61 eV, against a measured 3.43 (Liu et al., MRS Proceedings) and 6.02 (Physical Review B 82, 075208, 2010). So these values are this method's, and aren't known to be a real contact's.", "properties": {}}, "notes": ["across this face the ordered alloy is a stack of pure planes, and each face is tried with only three of its four endings, so which parent compound's layer the contact meets, and a surplus of up to a plane, needn't be a preference", "on this polar face the barrier is rough, as the potential's slope in the semiconductor's middle is followed in a straight line to the face", "every interface is clean and at 0 K; the search lets the outer 3 to 4 Å of each crystal mix, which for a reactive metal can take up most or all of the contact, as that may be only 11 Å thick", "the search is short and can miss the lowest arrangement, and the barriers have no image lowering or band bending", "the k-mesh is shifted to leave out the zone's centre, so states at a band's very edge aren't sampled; a negative barrier means that the Fermi level lies in the band, and its size is rough", "VASP supplied the band edges' small steps from the k-mesh to the true extrema, and the spin–orbit shift", "the two mixed elements' chemical potentials differ as the energies of formation of AlN and GaN do, or as nearly as the contact allows", "in choosing the cells, any more or less N than a stoichiometric face has was priced at whichever end of the semiconductor's range of chemical potentials favours it least", "AlGaN₂ is an ordered crystal, which stands for the alloy with equal parts", "the search could add or remove outer atoms, so the element that meets the contact needn't be the one that usually ends this face"], "caution": "Some of these results are doubtful; see the notes after them.", "electron_barrier_eV": 2.46, "hole_barrier_eV": 1.73, "hse06_band_gap_eV": 4.18, "interface_energy_J_per_m2": 0.5, "interface_energy_with_no_reservoir_J_per_m2": 0.89, "values_are": "means over the cells", "cells_without_a_result": 0, "barrier_standard_error_eV": 0.19, "barrier_standard_error_is": "from the 0.27 eV by which such a contact's cells usually scatter", "chemical_potentials_against_the_elements_eV": {"Al": -2.6, "Ga": -0.65, "N": -0.65, "Y": -0.94, "Au": -0.94}, "cells": [{"contact_face": "(111)", "contact_strains_percent": [-5.2, -5.2], "area_angstrom2": 60.0, "formula": "Al26Au15Ga29N59Y16", "electron_barrier_eV": 2.48, "hole_barrier_eV": 1.71, "interface_energy_J_per_m2": 0.24, "rough_electron_barrier_at_the_opposite_face_eV": 0.67, "depth_of_the_deepest_atom_whose_bonding_differs_from_the_bulks_angstrom": 5.3, "k_mesh": [4, 4, 1], "largest_force_eV_per_angstrom": 0.092, "relaxation_settled": true, "thickest_mixed_layer_angstrom": 1.2, "contact_atoms": 31, "contact_atoms_over_3.6_angstrom_from_the_semiconductors": 17, "structure_from_the_learned_potential": {"lattice_angstrom": [[6.291, 5.448, 0.0], [-7.864, 2.724, 0.0], [-4.65, -2.972, 33.351]], "species": ["Au", "Y", "Au", "Au", "Y", "Ga", "N", "Y", "N", "Y", "N", "Y", "Ga", "Ga", "N", "N", "N", "N", "N", "N", "Ga", "N", "Ga", "Ga", "Ga", "Ga", "Al", "Al", "Al", "Al", "Al", "Al", "Al", "N", "N", "N", "N", "N", "N", "N", "Ga", "Ga", "Ga", "Ga", "Ga", "Ga", "Ga", "N", "N", "N", "N", "N", "N", "N", "Al", "Al", "Al", "Al", "Al", "Al", "Al", "N", "N", "N", "N", "N", "N", "N", "Ga", "Ga", "Ga", "Ga", "Ga", "Ga", "Ga", "N", "N", "N", "N", "N", "N", "N", "Al", "Al", "Al", "Al", "Al", "Al", "Al", "N", "N", "N", "N", "N", "N", "N", "Ga", "Ga", "Ga", "Ga", "Ga", "Ga", "Ga", "N", "N", "N", "N", "N", "N", "N", "Al", "Al", "Al", "Al", "Al", "Y", "N", "N", "N", "N", "N", "N", "N", "Y", "Y", "Y", "Y", "Au", "Au", "Au", "Au", "Au", "Au", "Y", "Y", "Y", "Au", "Au", "Au", "Y", "Y", "Y", "Au", "Au", "Au"], "cartesian_positions_angstrom": [[-0.359, 0.532, -12.496], [0.323, 6.542, -12.407], [-0.717, 3.401, -12.335], [2.2, 1.676, -12.468], [-3.032, 5.166, -11.454], [-2.237, 7.74, -10.122], [1.405, 6.385, -10.248], [3.556, 7.037, -10.839], [3.822, 4.165, -10.279], [1.676, 4.04, -10.712], [-3.309, 3.574, -9.942], [0.775, 8.666, -9.813], [3.389, 3.724, -8.364], [-3.023, 3.689, -8.038], [1.624, 2.682, -8.915], [3.158, 5.442, -7.412], [-3.101, 5.506, -7.378], [-7.768, 2.782, -7.18], [0.073, 5.404, -7.344], [-1.503, 2.735, -7.321], [-1.437, 0.913, -8.053], [-4.746, 2.809, -7.408], [0.264, 3.489, -7.611], [-1.458, 6.438, -8.06], [-6.318, 4.089, -7.243], [1.584, 6.334, -8.1], [-4.688, 2.708, -5.418], [-3.151, 5.463, -5.451], [-1.582, 2.717, -5.395], [0.006, 5.473, -5.4], [-0.017, -0.018, -5.319], [1.56, 2.745, -5.241], [3.149, 5.441, -5.466], [-6.269, 3.596, -4.778], [3.156, 3.647, -4.83], [-3.147, 3.642, -4.864], [-1.578, 6.338, -4.829], [-1.592, 0.907, -4.825], [-0.028, 3.661, -4.802], [1.588, 6.355, -4.86], [-6.291, 3.632, -2.846], [3.145, 3.632, -2.846], [-3.145, 3.632, -2.846], [-1.573, 6.356, -2.846], [-1.573, 0.908, -2.846], [0.0, 3.632, -2.846], [1.573, 6.356, -2.846], [-4.718, 2.724, -2.178], [-3.145, 5.448, -2.178], [-1.573, 2.724, -2.178], [0.0, 5.448, -2.178], [0.0, 0.0, -2.178], [1.573, 2.724, -2.178], [3.145, 5.448, -2.178], [-4.718, 2.724, -0.286], [-3.145, 5.448, -0.286], [-1.573, 2.724, -0.286], [0.0, 5.448, -0.286], [0.0, 0.0, -0.286], [1.573, 2.724, -0.286], [3.145, 5.448, -0.286], [-6.291, 3.632, 0.286], [3.145, 3.632, 0.286], [-3.145, 3.632, 0.286], [-1.573, 6.356, 0.286], [-1.573, 0.908, 0.286], [0.0, 3.632, 0.286], [1.573, 6.356, 0.286], [-6.291, 3.632, 2.252], [3.145, 3.632, 2.252], [-3.145, 3.632, 2.252], [-1.573, 6.356, 2.252], [-1.573, 0.908, 2.252], [0.0, 3.632, 2.252], [1.573, 6.356, 2.252], [-4.718, 2.724, 2.919], [-3.145, 5.448, 2.919], [-1.573, 2.724, 2.919], [0.0, 5.448, 2.919], [0.0, 0.0, 2.919], [1.573, 2.724, 2.919], [3.145, 5.448, 2.919], [-4.712, 2.738, 4.803], [-3.141, 5.437, 4.813], [-1.569, 2.738, 4.808], [-0.016, 5.453, 4.802], [0.013, -0.008, 4.81], [1.571, 2.721, 4.805], [3.146, 5.44, 4.818], [-6.283, 3.634, 5.412], [3.145, 3.603, 5.371], [-3.144, 3.627, 5.432], [-1.581, 6.35, 5.426], [-1.554, 0.92, 5.334], [0.007, 3.644, 5.409], [1.55, 6.369, 5.341], [-1.559, 0.934, 7.253], [-3.148, 3.654, 7.419], [1.542, 6.368, 7.26], [0.027, 3.655, 7.366], [3.171, 3.579, 7.32], [-1.618, 6.341, 7.408], [-6.276, 3.635, 7.37], [-1.549, 2.72, 8.017], [3.141, 5.445, 7.736], [-3.171, 5.448, 8.148], [-7.886, 2.75, 7.99], [-4.718, 2.673, 8.084], [0.022, 5.478, 8.077], [1.581, 2.734, 8.083], [-1.465, 2.72, 9.882], [-7.846, 2.83, 9.846], [-4.77, 2.673, 9.976], [-0.073, 5.517, 9.963], [1.491, 2.688, 9.987], [3.1, 5.5, 9.906], [-1.358, 1.02, 10.7], [-0.038, 3.724, 10.56], [-6.262, 3.63, 10.528], [-3.119, 3.156, 10.64], [1.34, 6.403, 11.036], [-1.41, 6.598, 10.614], [2.733, 3.643, 11.006], [-3.205, 5.353, 10.639], [-0.306, 7.636, 12.284], [-2.568, 1.939, 12.415], [1.194, 4.307, 12.43], [-1.676, 4.993, 13.352], [5.365, 5.022, 14.389], [-4.034, 3.336, 14.628], [-4.748, 6.11, 15.102], [0.475, 6.498, 15.004], [-0.988, 2.607, 14.836], [-2.084, 5.188, 16.132], [3.265, 6.318, 16.065], [-6.662, 3.756, 15.943], [0.74, 4.106, 16.485], [-2.383, 7.758, 17.86], [-3.809, 3.319, 17.834], [-4.873, 6.125, 18.201], [0.412, 6.428, 18.316], [-0.895, 2.778, 18.698], [-2.098, 5.261, 19.567], [3.249, 6.378, 19.3], [-6.485, 3.722, 18.937]]}, "structure_relaxed_in_r2scan": {"lattice_angstrom": [[6.291, 5.448, 0.0], [-7.864, 2.724, 0.0], [-4.733, -3.055, 33.385]], "species": ["Au", "Y", "Au", "Au", "Y", "Ga", "N", "Y", "N", "Y", "N", "Y", "Ga", "Ga", "N", "N", "N", "N", "N", "N", "Ga", "N", "Ga", "Ga", "Ga", "Ga", "Al", "Al", "Al", "Al", "Al", "Al", "Al", "N", "N", "N", "N", "N", "N", "N", "Ga", "Ga", "Ga", "Ga", "Ga", "Ga", "Ga", "N", "N", "N", "N", "N", "N", "N", "Al", "Al", "Al", "Al", "Al", "Al", "Al", "N", "N", "N", "N", "N", "N", "N", "Ga", "Ga", "Ga", "Ga", "Ga", "Ga", "Ga", "N", "N", "N", "N", "N", "N", "N", "Al", "Al", "Al", "Al", "Al", "Al", "Al", "N", "N", "N", "N", "N", "N", "N", "Ga", "Ga", "Ga", "Ga", "Ga", "Ga", "Ga", "N", "N", "N", "N", "N", "N", "N", "Al", "Al", "Al", "Al", "Al", "Y", "N", "N", "N", "N", "N", "N", "N", "Y", "Y", "Y", "Y", "Au", "Au", "Au", "Au", "Au", "Au", "Y", "Y", "Y", "Au", "Au", "Au", "Y", "Y", "Y", "Au", "Au", "Au"], "cartesian_positions_angstrom": [[-0.342, 0.504, -12.493], [0.361, 6.512, -12.509], [-0.717, 3.37, -12.328], [2.196, 1.709, -12.49], [-3.055, 5.159, -11.48], [-2.251, 7.719, -10.126], [1.424, 6.393, -10.223], [3.563, 7.039, -10.863], [3.825, 4.138, -10.242], [1.67, 4.055, -10.719], [-3.337, 3.571, -9.95], [0.744, 8.645, -9.884], [3.379, 3.73, -8.361], [-3.056, 3.691, -8.06], [1.622, 2.696, -8.881], [3.149, 5.451, -7.398], [-3.11, 5.508, -7.372], [-7.759, 2.806, -7.167], [0.072, 5.406, -7.342], [-1.51, 2.741, -7.324], [-1.444, 0.905, -8.057], [-4.758, 2.819, -7.392], [0.22, 3.517, -7.687], [-1.468, 6.46, -8.061], [-6.314, 4.105, -7.287], [1.584, 6.346, -8.134], [-4.692, 2.709, -5.427], [-3.149, 5.459, -5.46], [-1.582, 2.718, -5.406], [0.002, 5.471, -5.411], [-0.015, -0.012, -5.321], [1.565, 2.731, -5.224], [3.142, 5.445, -5.473], [-6.269, 3.596, -4.762], [3.156, 3.646, -4.829], [-3.147, 3.641, -4.853], [-1.58, 6.342, -4.819], [-1.592, 0.91, -4.818], [-0.021, 3.653, -4.802], [1.58, 6.355, -4.851], [-6.291, 3.632, -2.846], [3.145, 3.632, -2.846], [-3.145, 3.632, -2.846], [-1.573, 6.356, -2.846], [-1.573, 0.908, -2.846], [0.0, 3.632, -2.846], [1.573, 6.356, -2.846], [-4.718, 2.724, -2.178], [-3.145, 5.448, -2.178], [-1.573, 2.724, -2.178], [0.0, 5.448, -2.178], [0.0, 0.0, -2.178], [1.573, 2.724, -2.178], [3.145, 5.448, -2.178], [-4.718, 2.724, -0.286], [-3.145, 5.448, -0.286], [-1.573, 2.724, -0.286], [0.0, 5.448, -0.286], [0.0, 0.0, -0.286], [1.573, 2.724, -0.286], [3.145, 5.448, -0.286], [-6.291, 3.632, 0.286], [3.145, 3.632, 0.286], [-3.145, 3.632, 0.286], [-1.573, 6.356, 0.286], [-1.573, 0.908, 0.286], [0.0, 3.632, 0.286], [1.573, 6.356, 0.286], [-6.291, 3.632, 2.252], [3.145, 3.632, 2.252], [-3.145, 3.632, 2.252], [-1.573, 6.356, 2.252], [-1.573, 0.908, 2.252], [0.0, 3.632, 2.252], [1.573, 6.356, 2.252], [-4.718, 2.724, 2.919], [-3.145, 5.448, 2.919], [-1.573, 2.724, 2.919], [0.0, 5.448, 2.919], [0.0, 0.0, 2.919], [1.573, 2.724, 2.919], [3.145, 5.448, 2.919], [-4.713, 2.741, 4.814], [-3.139, 5.437, 4.824], [-1.571, 2.739, 4.819], [-0.015, 5.451, 4.813], [0.013, -0.008, 4.821], [1.57, 2.719, 4.814], [3.142, 5.444, 4.834], [-6.284, 3.635, 5.412], [3.144, 3.606, 5.342], [-3.144, 3.626, 5.416], [-1.575, 6.353, 5.41], [-1.552, 0.922, 5.327], [0.009, 3.639, 5.404], [1.546, 6.374, 5.337], [-1.555, 0.939, 7.262], [-3.145, 3.67, 7.432], [1.541, 6.371, 7.272], [0.027, 3.65, 7.379], [3.178, 3.57, 7.307], [-1.618, 6.336, 7.42], [-6.272, 3.632, 7.387], [-1.552, 2.725, 8.012], [3.143, 5.444, 7.71], [-3.169, 5.458, 8.094], [-7.881, 2.747, 7.984], [-4.709, 2.679, 8.074], [0.023, 5.468, 8.071], [1.588, 2.733, 8.077], [-1.485, 2.722, 9.89], [-7.854, 2.795, 9.853], [-4.735, 2.685, 9.976], [-0.088, 5.486, 9.969], [1.498, 2.649, 9.99], [3.116, 5.397, 9.885], [-1.386, 0.991, 10.664], [-0.029, 3.69, 10.541], [-6.268, 3.596, 10.518], [-3.11, 3.195, 10.674], [1.374, 6.381, 10.994], [-1.436, 6.562, 10.616], [2.732, 3.584, 11.039], [-3.173, 5.338, 11.165], [-0.269, 7.591, 12.27], [-2.574, 1.864, 12.407], [1.214, 4.231, 12.459], [-1.519, 4.914, 13.496], [5.264, 4.963, 14.283], [-4.085, 3.345, 14.523], [-4.837, 6.051, 15.04], [0.479, 6.426, 14.999], [-1.01, 2.485, 14.859], [-2.181, 5.173, 16.159], [3.224, 6.262, 16.053], [-6.698, 3.623, 15.912], [0.656, 4.031, 16.507], [-2.494, 7.683, 17.917], [-3.873, 3.255, 17.828], [-4.97, 6.038, 18.196], [0.328, 6.343, 18.368], [-0.964, 2.748, 18.722], [-2.201, 5.207, 19.619], [3.18, 6.348, 19.352], [-6.58, 3.638, 18.933]]}}, {"contact_face": "(111)", "contact_strains_percent": [-5.2, -5.2], "area_angstrom2": 60.0, "formula": "Al33Au17Ga29N64Y18", "electron_barrier_eV": 2.44, "hole_barrier_eV": 1.74, "interface_energy_J_per_m2": 0.77, "rough_electron_barrier_at_the_opposite_face_eV": 0.38, "k_mesh": [4, 4, 1], "largest_force_eV_per_angstrom": 0.042, "relaxation_settled": true, "thickest_mixed_layer_angstrom": 2.5, "contact_atoms": 35, "contact_atoms_over_3.6_angstrom_from_the_semiconductors": 15, "structure_from_the_learned_potential": {"lattice_angstrom": [[6.291, 5.448, 0.0], [-7.864, 2.724, 0.0], [1.678, 2.061, 37.034]], "species": ["Y", "Y", "Y", "Au", "Ga", "Au", "Au", "Au", "Y", "Y", "Y", "Al", "N", "Al", "N", "N", "N", "N", "N", "N", "Al", "Al", "Al", "Ga", "Ga", "Ga", "Ga", "N", "N", "N", "N", "N", "N", "N", "Ga", "Ga", "Ga", "Al", "Al", "Al", "Al", "Al", "Al", "Al", "N", "N", "N", "N", "N", "N", "N", "Ga", "Ga", "Ga", "Ga", "Ga", "Ga", "Ga", "N", "N", "N", "N", "N", "N", "N", "Al", "Al", "Al", "Al", "Al", "Al", "Al", "N", "N", "N", "N", "N", "N", "N", "Ga", "Ga", "Ga", "Ga", "Ga", "Ga", "Ga", "N", "N", "N", "N", "N", "N", "N", "Al", "Al", "Al", "Al", "Al", "Al", "Al", "N", "N", "N", "N", "N", "N", "N", "Ga", "Ga", "Ga", "Ga", "Ga", "Ga", "Ga", "N", "N", "N", "N", "N", "N", "N", "Al", "Al", "Al", "Al", "Al", "Al", "Al", "N", "N", "N", "N", "N", "N", "N", "Y", "Y", "Y", "Au", "N", "Au", "Au", "Au", "Y", "Y", "Y", "Au", "Au", "Au", "Y", "Y", "Y", "Au", "Au", "Au", "Y", "Y", "Y", "Au", "Au", "Au"], "cartesian_positions_angstrom": [[-1.503, 2.186, -14.654], [2.959, 2.672, -14.455], [0.008, 6.815, -14.205], [0.504, 4.059, -13.002], [5.116, 4.795, -13.435], [-2.125, 4.891, -13.592], [6.993, 6.657, -12.864], [-4.11, 2.907, -13.018], [2.652, 5.632, -12.288], [-1.555, 2.677, -11.064], [-3.173, 5.552, -10.975], [-4.753, 2.747, -10.49], [0.028, 3.658, -9.845], [-7.786, 2.738, -10.54], [2.958, 3.697, -9.898], [1.62, 6.365, -9.956], [-3.225, 3.594, -9.909], [-6.285, 3.67, -9.889], [-1.531, 0.732, -9.875], [-1.376, 6.419, -9.964], [1.492, 2.739, -10.558], [0.077, 5.393, -10.505], [3.15, 5.443, -9.461], [-3.119, 3.614, -8.001], [-1.579, 6.356, -8.001], [-1.425, 0.98, -7.871], [-6.287, 3.636, -7.923], [1.53, 2.701, -7.237], [-0.041, 5.447, -7.262], [3.142, 5.448, -7.474], [-3.117, 5.428, -7.305], [-1.568, 2.751, -7.259], [-4.707, 2.768, -7.263], [-7.823, 2.691, -7.26], [3.12, 3.465, -7.88], [-0.003, 3.644, -7.931], [1.451, 6.432, -7.827], [-4.71, 2.741, -5.356], [-3.13, 5.444, -5.381], [-1.575, 2.733, -5.36], [-0.012, 5.443, -5.356], [0.013, -0.014, -5.356], [1.561, 2.717, -5.344], [3.15, 5.445, -5.418], [-6.289, 3.627, -4.808], [3.15, 3.638, -4.861], [-3.143, 3.638, -4.815], [-1.575, 6.351, -4.812], [-1.58, 0.9, -4.857], [-0.004, 3.631, -4.809], [1.584, 6.35, -4.862], [-6.291, 3.632, -2.846], [3.145, 3.632, -2.846], [-3.145, 3.632, -2.846], [-1.573, 6.356, -2.846], [-1.573, 0.908, -2.846], [0.0, 3.632, -2.846], [1.573, 6.356, -2.846], [-4.718, 2.724, -2.178], [-3.145, 5.448, -2.178], [-1.573, 2.724, -2.178], [0.0, 5.448, -2.178], [0.0, 0.0, -2.178], [1.573, 2.724, -2.178], [3.145, 5.448, -2.178], [-4.718, 2.724, -0.286], [-3.145, 5.448, -0.286], [-1.573, 2.724, -0.286], [0.0, 5.448, -0.286], [0.0, 0.0, -0.286], [1.573, 2.724, -0.286], [3.145, 5.448, -0.286], [-6.291, 3.632, 0.286], [3.145, 3.632, 0.286], [-3.145, 3.632, 0.286], [-1.573, 6.356, 0.286], [-1.573, 0.908, 0.286], [0.0, 3.632, 0.286], [1.573, 6.356, 0.286], [-6.291, 3.632, 2.252], [3.145, 3.632, 2.252], [-3.145, 3.632, 2.252], [-1.573, 6.356, 2.252], [-1.573, 0.908, 2.252], [0.0, 3.632, 2.252], [1.573, 6.356, 2.252], [-4.718, 2.724, 2.919], [-3.145, 5.448, 2.919], [-1.573, 2.724, 2.919], [0.0, 5.448, 2.919], [0.0, 0.0, 2.919], [1.573, 2.724, 2.919], [3.145, 5.448, 2.919], [-4.717, 2.723, 4.81], [-3.148, 5.446, 4.811], [-1.575, 2.727, 4.811], [0.006, 5.451, 4.812], [0.005, -0.001, 4.809], [1.573, 2.72, 4.811], [3.147, 5.454, 4.811], [-6.287, 3.625, 5.401], [3.142, 3.637, 5.378], [-3.152, 3.629, 5.4], [-1.574, 6.353, 5.382], [-1.565, 0.908, 5.385], [-0.0, 3.632, 5.377], [1.575, 6.362, 5.404], [-0.001, 3.632, 7.325], [3.135, 3.654, 7.326], [-1.582, 6.346, 7.332], [-1.549, 0.911, 7.338], [-3.171, 3.627, 7.367], [1.582, 6.378, 7.373], [-6.277, 3.607, 7.367], [1.571, 2.718, 7.979], [-1.573, 2.732, 7.996], [-0.001, 5.445, 7.994], [-3.171, 5.46, 7.992], [3.169, 5.467, 8.007], [-1.568, 8.148, 8.03], [-4.72, 2.724, 8.11], [1.591, 2.702, 9.837], [-1.584, 2.739, 9.862], [-0.011, 5.46, 9.858], [-3.241, 5.495, 9.86], [3.229, 5.515, 9.886], [-1.563, 8.078, 9.919], [-4.717, 2.71, 10.07], [-1.606, 6.262, 10.537], [-1.484, 0.958, 10.537], [-6.355, 3.652, 10.558], [3.075, 3.696, 10.506], [-3.101, 3.692, 10.532], [0.023, 3.618, 10.541], [1.581, 6.282, 10.539], [-0.032, 1.692, 12.293], [1.714, 4.624, 12.184], [-1.898, 4.736, 12.3], [-4.895, 3.604, 12.832], [-0.141, 3.763, 13.31], [-2.933, 1.469, 13.269], [-0.689, 7.035, 14.588], [2.775, 2.828, 14.802], [4.4, 5.115, 15.299], [0.039, 4.119, 15.385], [-4.34, 2.76, 15.496], [2.167, 5.901, 17.265], [-2.615, 4.718, 16.924], [0.622, 1.27, 16.234], [2.579, 3.107, 17.794], [-1.623, 2.059, 17.892], [-0.729, 6.821, 17.683], [-4.764, 3.086, 18.585], [4.725, 4.866, 19.315], [0.184, 4.118, 19.207], [2.229, 6.212, 20.233], [-2.66, 4.594, 20.02], [0.631, 1.281, 20.389], [2.72, 3.244, 20.887], [-1.97, 2.215, 21.804], [-0.646, 6.585, 20.652]]}, "structure_relaxed_in_r2scan": {"lattice_angstrom": [[6.291, 5.448, 0.0], [-7.864, 2.724, 0.0], [1.611, 2.082, 36.992]], "species": ["Y", "Y", "Y", "Au", "Ga", "Au", "Au", "Au", "Y", "Y", "Y", "Al", "N", "Al", "N", "N", "N", "N", "N", "N", "Al", "Al", "Al", "Ga", "Ga", "Ga", "Ga", "N", "N", "N", "N", "N", "N", "N", "Ga", "Ga", "Ga", "Al", "Al", "Al", "Al", "Al", "Al", "Al", "N", "N", "N", "N", "N", "N", "N", "Ga", "Ga", "Ga", "Ga", "Ga", "Ga", "Ga", "N", "N", "N", "N", "N", "N", "N", "Al", "Al", "Al", "Al", "Al", "Al", "Al", "N", "N", "N", "N", "N", "N", "N", "Ga", "Ga", "Ga", "Ga", "Ga", "Ga", "Ga", "N", "N", "N", "N", "N", "N", "N", "Al", "Al", "Al", "Al", "Al", "Al", "Al", "N", "N", "N", "N", "N", "N", "N", "Ga", "Ga", "Ga", "Ga", "Ga", "Ga", "Ga", "N", "N", "N", "N", "N", "N", "N", "Al", "Al", "Al", "Al", "Al", "Al", "Al", "N", "N", "N", "N", "N", "N", "N", "Y", "Y", "Y", "Au", "N", "Au", "Au", "Au", "Y", "Y", "Y", "Au", "Au", "Au", "Y", "Y", "Y", "Au", "Au", "Au", "Y", "Y", "Y", "Au", "Au", "Au"], "cartesian_positions_angstrom": [[-1.486, 2.112, -14.673], [2.953, 2.579, -14.381], [-0.041, 6.614, -14.286], [0.593, 3.933, -13.007], [5.051, 4.638, -13.477], [-2.119, 4.711, -13.5], [6.917, 6.471, -12.898], [-4.168, 2.742, -13.071], [2.668, 5.573, -12.215], [-1.562, 2.666, -11.082], [-3.184, 5.549, -10.956], [-4.758, 2.739, -10.566], [0.016, 3.661, -9.827], [-7.78, 2.736, -10.56], [2.948, 3.698, -9.863], [1.602, 6.366, -9.916], [-3.238, 3.577, -9.903], [-6.279, 3.679, -9.898], [-1.531, 0.72, -9.861], [-1.376, 6.416, -9.949], [1.476, 2.756, -10.58], [0.068, 5.382, -10.554], [3.145, 5.448, -9.448], [-3.127, 3.609, -8.017], [-1.576, 6.358, -8.015], [-1.414, 0.984, -7.897], [-6.284, 3.641, -7.958], [1.528, 2.7, -7.226], [-0.038, 5.452, -7.247], [3.14, 5.454, -7.455], [-3.121, 5.43, -7.296], [-1.572, 2.747, -7.248], [-4.714, 2.766, -7.252], [-7.82, 2.697, -7.254], [3.113, 3.46, -7.898], [-0.006, 3.649, -7.942], [1.429, 6.444, -7.878], [-4.714, 2.74, -5.365], [-3.133, 5.446, -5.392], [-1.578, 2.733, -5.367], [-0.011, 5.448, -5.362], [0.012, -0.01, -5.366], [1.56, 2.718, -5.35], [3.146, 5.45, -5.439], [-6.291, 3.63, -4.793], [3.149, 3.642, -4.845], [-3.145, 3.64, -4.803], [-1.575, 6.354, -4.801], [-1.58, 0.901, -4.84], [-0.005, 3.634, -4.798], [1.584, 6.354, -4.841], [-6.291, 3.632, -2.846], [3.145, 3.632, -2.846], [-3.145, 3.632, -2.846], [-1.573, 6.356, -2.846], [-1.573, 0.908, -2.846], [0.0, 3.632, -2.846], [1.573, 6.356, -2.846], [-4.718, 2.724, -2.178], [-3.145, 5.448, -2.178], [-1.573, 2.724, -2.178], [0.0, 5.448, -2.178], [0.0, 0.0, -2.178], [1.573, 2.724, -2.178], [3.145, 5.448, -2.178], [-4.718, 2.724, -0.286], [-3.145, 5.448, -0.286], [-1.573, 2.724, -0.286], [0.0, 5.448, -0.286], [0.0, 0.0, -0.286], [1.573, 2.724, -0.286], [3.145, 5.448, -0.286], [-6.291, 3.632, 0.286], [3.145, 3.632, 0.286], [-3.145, 3.632, 0.286], [-1.573, 6.356, 0.286], [-1.573, 0.908, 0.286], [0.0, 3.632, 0.286], [1.573, 6.356, 0.286], [-6.291, 3.632, 2.252], [3.145, 3.632, 2.252], [-3.145, 3.632, 2.252], [-1.573, 6.356, 2.252], [-1.573, 0.908, 2.252], [0.0, 3.632, 2.252], [1.573, 6.356, 2.252], [-4.718, 2.724, 2.919], [-3.145, 5.448, 2.919], [-1.573, 2.724, 2.919], [0.0, 5.448, 2.919], [0.0, 0.0, 2.919], [1.573, 2.724, 2.919], [3.145, 5.448, 2.919], [-4.718, 2.721, 4.82], [-3.147, 5.445, 4.821], [-1.575, 2.726, 4.822], [0.006, 5.45, 4.822], [0.005, -0.002, 4.818], [1.573, 2.718, 4.822], [3.147, 5.455, 4.822], [-6.286, 3.623, 5.391], [3.143, 3.638, 5.365], [-3.152, 3.629, 5.388], [-1.572, 6.353, 5.373], [-1.563, 0.908, 5.377], [0.002, 3.632, 5.371], [1.576, 6.361, 5.396], [0.004, 3.631, 7.334], [3.136, 3.653, 7.326], [-1.576, 6.347, 7.339], [-1.545, 0.911, 7.347], [-3.172, 3.624, 7.369], [1.581, 6.378, 7.385], [-6.274, 3.602, 7.374], [1.578, 2.713, 7.96], [-1.572, 2.735, 7.976], [-0.0, 5.442, 7.985], [-3.167, 5.458, 7.965], [3.17, 5.465, 7.987], [-1.564, 8.148, 8.02], [-4.715, 2.722, 8.101], [1.601, 2.692, 9.838], [-1.585, 2.757, 9.86], [-0.022, 5.449, 9.873], [-3.238, 5.491, 9.846], [3.226, 5.51, 9.883], [-1.563, 8.083, 9.936], [-4.71, 2.712, 10.093], [-1.618, 6.263, 10.513], [-1.494, 0.963, 10.5], [-6.348, 3.647, 10.558], [3.086, 3.694, 10.48], [-3.1, 3.703, 10.517], [0.047, 3.599, 10.498], [1.582, 6.279, 10.515], [-0.137, 1.754, 12.289], [1.701, 4.637, 12.182], [-2.068, 4.844, 12.38], [-5.179, 3.433, 12.92], [-0.259, 3.863, 13.259], [-3.025, 1.549, 13.336], [-0.711, 7.137, 14.514], [2.773, 2.895, 14.68], [4.374, 5.148, 15.274], [0.028, 4.184, 15.337], [-4.362, 2.868, 15.598], [2.16, 5.946, 17.277], [-2.553, 4.697, 16.993], [0.597, 1.326, 16.112], [2.598, 3.094, 17.748], [-1.613, 2.043, 17.834], [-0.726, 6.871, 17.684], [-4.867, 3.125, 18.876], [4.745, 4.798, 19.327], [0.173, 4.171, 19.091], [2.29, 6.112, 20.238], [-2.603, 4.594, 20.06], [0.455, 1.325, 20.379], [2.688, 3.156, 20.803], [-2.039, 2.191, 21.927], [-0.539, 6.644, 20.636]]}}], "notes_on_the_results": {"notes": ["in cells 1 and 2 one or more of the contact's atoms have at least four N neighbours, as in their nitride, which the mixed layer's thickness can miss; the barrier is that of this reacted interface", "in 1 of its 2 cells the two crystals have mixed, so the interface isn't abrupt: the barrier there is that of the mixed layer found, and not of the contact's own crystal and face, and the interface energy includes the heat of that reaction, as far as this thin cell and short search let it go", "the search could add or remove atoms at the chemical potentials given, as if from a reservoir, and the interface energy includes what that gained; had the two crystals been their only source, with pure elements left over or the alloy's proportions shifted, the same cells would give 0.89 J/m², or less if those elements reacted in turn", "in cell 1 the thin contact has sheared, changed its structure or lost its order, as most atoms in its middle have left its crystal's sites, and the interface energy includes what that gained"]}, "run_times": ["structure search with the learned potential PET-MAD, 2 runs (145 to 161 atoms): 824 to 839 s each on 16 vCPUs (AMD EPYC).", "r²SCAN relaxation in our DFT code, 2 runs (145 to 161 atoms): 246 to 291 s each on 16 vCPUs (AMD EPYC).", "r²SCAN single point in our DFT code (145 atoms): 956 s on 16 vCPUs (AMD EPYC).", "r²SCAN single point in our DFT code (161 atoms): 293 s on 16 vCPUs (AMD EPYC)."]}